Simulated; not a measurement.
{"formula": "PdHfF6", "space_group": "Fm-3m", "property": "quasiparticle band gap", "method": {"name": "G₀W₀ from r²SCAN, without phonons or spin–orbit coupling", "program": "VASP 6.6.1", "known_error": "We have no test on such magnets, and in our tests on 16 magnetic insulators of 3d metals, G₀W₀ from r²SCAN missed the measured gap, mostly an optical one, by 0.35 eV on average and by 1.1 at worst, and was usually too narrow."}, "notes": ["Whether the gap is direct is judged in the zone of the magnetic cell, which is twice as large as the crystal's primitive cell and folds its bands.", "Spin–orbit coupling on Pd could move the gap by tenths of an eV or more, either way.", "Excitations within a partly filled d shell can absorb light far below this gap.", "VASP gives the quasiparticle levels, in the ground state's magnetic order, and our own scripts extrapolate them in k-points and basis and interpolate them between k-points.", "The remaining notes are on the crystal's structure and ground state.", "r²SCAN can choose the wrong magnetic order, or give one to a crystal that really has none."], "caution": "Some of these results are doubtful; see the notes after them.", "structure": {"cell": {"a": 8.324}, "sites": [["Pd", "4a", 0, 0, 0], ["Hf", "4b", 0.5, 0.5, 0.5], ["F", "24e", 0.26, 0, 0]], "relaxed_in": "r²SCAN", "starting_structure": "a calculated one from the Open Quantum Materials Database"}, "values": {"band_gap_eV": 6.13, "gap_type": "direct, or nearly so", "least_direct_gap_eV": 6.13, "numerical_error_eV": 0.18, "band_gap_with_spin_orbit_eV": null, "band_gap_in_r²SCAN_eV": 2.77, "quasiparticle_weight_at_valence_top": 0.76, "quasiparticle_weight_at_conduction_bottom": 0.73}, "ground_state": {"method": "r²SCAN", "program": "our DFT code", "energy_above_hull_meV_per_atom": 44, "band_gap_eV": 2.78, "band_gap_with_spin_orbit_eV": 2.61, "magnetic_order": "antiferromagnetic"}, "notes_on_the_results": {"notes": ["Other k-points, in another valley or along a flat band, lie so near an edge in energy that whether the gap is direct is too close to tell.", "By their charge within the atoms' spheres, the states at the top are 66% Pd d and 25% F p, and those at the bottom 76% Pd d and 13% F p. In these runs r²SCAN's own gap is 2.77 eV, and these two states lie 2.83 eV apart in it. The electrons' permittivity ε∞, in the RPA on r²SCAN's orbitals, is 2.3 on the finest mesh, and 2.1 on the one before. The quasiparticles' weights Z are 0.76 at the top and 0.73 at the bottom.", "Convergence: meshes of 4 and 8 k-points, with the screening and the empty bands cut off at 100 eV, put the two edge states 6.16 eV apart. Extrapolating the mesh changes that by −0.01 eV, and extrapolating the basis by −0.02 eV. These steps are numerical, and only their sum is G₀W₀'s gap. The basis's effect was found on a coarse mesh, in the chemical cell with parallel spins, with cutoffs of up to 380 eV, and carried to these states by a fit on their orbitals. The gap's numerical error is about ±0.18 eV, mostly from the basis.", "With spin–orbit coupling and the spins along c, the gap is 6.03 eV. The shifts are those of like states in self-consistent r²SCAN+U, at the edges' k-points and others near them in energy. That run has a U of 4 eV, starts from the collinear filling of the d orbitals, and tries no other. These values with the coupling are unsure, since on Pd the coupling may be strong enough to reorder a shell or to bring another level to the gap, which such shifts would miss.", "The remaining notes are on the crystal's structure and ground state.", "Another structure of this formula, one built by analogy in space group R-3, lies 8 meV per atom below the crystal."]}, "run_times": {"this_property": ["VASP, G₀W₀@r²SCAN quasiparticle energies with their ground state, 3 runs (100 eV screening cutoff, spin-polarised): from 1.7 min (8 atoms, 4 k-points, 368 bands) to 18 min (16 atoms, 2×2×2 k-mesh, 720 bands) on 16 vCPUs, summing to 25 min.", "VASP, G₀W₀@r²SCAN quasiparticle energies with their ground state, 2 runs (8 atoms, 4 k-points, spin-polarised): 11 min (1,408 bands, 260 eV screening cutoff) and 30 min (2,464 bands, 380 eV screening cutoff) on 32 vCPUs (AMD EPYC).", "VASP, r²SCAN+U band energies with and without spin–orbit coupling, including ground states in r²SCAN and r²SCAN+U (16 atoms, 4 k-points, spin-polarised): 16 min on 16 vCPUs (AMD EPYC).", "Together these used 33 vCPU-hours."]}}